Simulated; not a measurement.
{"formula": "La3CuIn3Ge2", "space_group": "P-62m", "property": "orbital make-up of the electronic states", "method": {"name": "r²SCAN, with Löwdin's projections of the states", "program": "our DFT code", "known_error": "In our tests on 61 crystals, our DFT code and VASP agreed within 0.05 eV on a centre and 1 point on a share nine times in ten, but another choice of orbitals often changes a share by 10 to 60% of itself, and typically moves a centre by 0.1 eV, or by 0.3 for an early metal's d and 0.7 for a metal's p."}, "notes": ["Our DFT code projects the states on free atoms' orbitals, made orthogonal by Löwdin's method, and our own script averages over energy, so counts and shares are approximate.", "A shell's centre is the mean energy of the middle 80% of its filled states, over all its element's atoms, and its marks are the means around their 10% and 90% points. Its count includes its share of the bonds, so a formally empty shell has one too.", "Energies are from the Fermi level, and states are counted down to −12 eV, or −17 for La 5d, In 5s, In 5p, Ge 4s and Ge 4p. A shell may have gaps between its marks, so its centre is a mean and needn't be a level. Weight in a distant band can pull a mark far out, and the centre too.", "Densities of states are of both spins, and are converged to about 5%, except beside narrow peaks and in dips. Those at the Fermi level are averaged over about 0.1 eV, so beside a steep edge they take in its tail.", "The rest of the states lies in shells that aren't named, such as most elements' outer s, or in no orbital, as between the atoms. Most metals' empty p shells aren't projected on, so their neighbours' counts and shares take in part of that weight.", "The d shell of La is wide enough to take in part of the neighbours' states, so its weight in the filled states and at the Fermi level can be too high.", "The f shell of La is empty in the free atom, so its count is mixed in from other states, and its weight in the filled states and at the Fermi level depends much on the projection.", "These states are calculated without spin–orbit coupling, which would split In 5p."], "values": {"filled_shells": {"La 5d": {"electrons_per_atom": 2.2, "centre_eV": -2.19, "lower_mark_eV": -6.8, "upper_mark_eV": -0.2}, "La 4f": {"electrons_per_atom": 0.2, "centre_eV": -1.59, "lower_mark_eV": -4.4, "upper_mark_eV": -0.2}, "Cu 3d": {"electrons_per_atom": 9.7, "centre_eV": -3.19, "lower_mark_eV": -3.5, "upper_mark_eV": -2.7}, "In 5s": {"electrons_per_atom": 1.1, "centre_eV": -5.57, "lower_mark_eV": -8.3, "upper_mark_eV": -1.7}, "In 5p": {"electrons_per_atom": 2.0, "centre_eV": -2.73, "lower_mark_eV": -7.2, "upper_mark_eV": -0.6}, "Ge 4s": {"electrons_per_atom": 1.4, "centre_eV": -8.29, "lower_mark_eV": -9.1, "upper_mark_eV": -4.7}, "Ge 4p": {"electrons_per_atom": 2.8, "centre_eV": -2.2, "lower_mark_eV": -4.8, "upper_mark_eV": -0.9}}, "states_at_the_fermi_level_per_eV_per_atom": 0.57, "mean_states_per_eV_per_atom_in_ranges_from_the_fermi_level": {"−1.5 to 0 eV": 0.53, "−0.3 to 0 eV": 0.61, "0 to 0.3 eV": 0.39, "0 to 1.5 eV": 0.64}, "shares_at_the_fermi_level_percent": {"La 5d": 48, "In 5p": 17, "Ge 4p": 16, "La 4f": 5, "In 5s": 5, "Cu 3d": 4, "Ge 4s": 1, "the rest": 4}, "states_at_the_fermi_level_per_eV_per_atom_of_its_element": {"La 5d": 0.82, "La 4f": 0.086, "Cu 3d": 0.22, "In 5s": 0.081, "In 5p": 0.3, "Ge 4s": 0.024, "Ge 4p": 0.4}}, "structure": {"cell": {"a": 7.625, "c": 4.439}, "sites": [["La", "3f", 0.4028, 0, 0], ["Cu", "1a", 0, 0, 0], ["In", "3g", 0.7646, 0, 0.5], ["Ge", "2d", "1/3", "2/3", 0.5]], "relaxed_in": "r²SCAN", "starting_structure": "a calculated one from the Alexandria database"}, "ground_state": {"method": "r²SCAN", "program": "our DFT code", "energy_above_hull_meV_per_atom": 37, "magnetic_order": "none"}, "notes_on_the_results": {"notes": ["Within 1.5 eV of the Fermi level the density of states, per eV and atom and averaged over about 0.1 eV, is highest (1.18) at +0.90 eV. Within 1.5 eV of the Fermi level it is lowest (0.24) at −0.65 eV."]}, "run_times": {"this_property": ["Our DFT code, r²SCAN single point with density of states (9 atoms, 288 k-points, 1,500-point k-mesh for the density of states): 29 s on 16 vCPUs (AMD EPYC)."]}}